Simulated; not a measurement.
{"formula": "K6Hg2O", "space_group": "Fm-3m", "property": "orbital make-up of the electronic states", "method": {"name": "r²SCAN, with Löwdin's projections of the states", "program": "our DFT code", "known_error": "In our tests on 61 crystals, our DFT code and VASP agreed within 0.05 eV on a centre and 1 point on a share nine times in ten, but another choice of orbitals often changes a share by 10 to 60% of itself, and typically moves a centre by 0.1 eV, or by 0.3 for an early metal's d and 0.7 for a metal's p."}, "notes": ["Our DFT code projects the states on free atoms' orbitals, made orthogonal by Löwdin's method, and our own script averages over energy, so counts and shares are approximate.", "A shell's centre is the mean energy of the middle 80% of its filled states, over all its element's atoms, and its marks are the means around their 10% and 90% points. Its count includes its share of the bonds, so a formally empty shell has one too.", "What a shell has below the lowest energy that is counted, as in the 2s bands of N, O and F, is left out, so its count can be short.", "Energies are from the Fermi level, and states are counted down to −12 eV, or −17 for K 3p and Hg 5d. A shell may have gaps between its marks, so its centre is a mean and needn't be a level. Weight in a distant band can pull a mark far out, and the centre too.", "Densities of states are of both spins, and are converged to about 5%, except beside narrow peaks and in dips. Those at the Fermi level are averaged over about 0.1 eV, so beside a steep edge they take in its tail.", "The empty d shell of K isn't projected on, though those of Ca, Sr and Ba are. So the other atoms' figures take in part of that weight, and can read up to about a fifth higher than they would beside one of those three.", "These states are calculated without spin–orbit coupling, which would split Hg 5d."], "caution": "Some of these results are doubtful; see the notes after them.", "structure": {"cell": {"a": 11.213}, "sites": [["K", "24e", 0.2289, 0, 0], ["Hg", "8c", 0.25, 0.25, 0.25], ["O", "4a", 0, 0, 0]], "relaxed_in": "r²SCAN", "starting_structure": "a calculated one from the Alexandria database"}, "values": {"filled_shells": {"K 3p": {"electrons_per_atom": 5.9, "centre_eV": -15.45, "lower_mark_eV": -15.6, "upper_mark_eV": -15.2}, "Hg 5d": {"electrons_per_atom": 10.0, "centre_eV": -7.55, "lower_mark_eV": -7.6, "upper_mark_eV": -7.5}, "O 2p": {"electrons_per_atom": 5.4, "centre_eV": -1.94, "lower_mark_eV": -2.0, "upper_mark_eV": -1.8}}, "states_at_the_fermi_level_per_eV_per_atom": 0.59, "mean_states_per_eV_per_atom_in_ranges_from_the_fermi_level": {"−1.5 to 0 eV": 0.3, "−0.3 to 0 eV": 0.6, "0 to 0.3 eV": 0.7, "0 to 1.5 eV": 0.71}, "shares_at_the_fermi_level_percent": {"O 2p": 3, "the rest": 96}, "states_at_the_fermi_level_per_eV_per_atom_of_its_element": {"Hg 5d": 0.002, "O 2p": 0.18}}, "ground_state": {"method": "r²SCAN", "program": "our DFT code", "energy_above_hull_meV_per_atom": 38, "magnetic_order": "none"}, "notes_on_the_results": {"notes": ["Within 1.5 eV of the Fermi level the density of states, per eV and atom and averaged over about 0.1 eV, is highest (1.31) at +1.35 eV. Unaveraged, it is under 0.002, as in a gap or a very light band, from about −1.88 to −1.13 eV.", "The rest of the states lies in shells that aren't named, such as most elements' outer s, or in no orbital, as between the atoms. At the Fermi level it is so large that the named shells are a poor description. Most metals' empty p shells aren't projected on, so their neighbours' counts and shares take in part of that weight.", "The remaining notes are on the crystal's structure and ground state.", "Spin–orbit coupling takes the ground state's density of states at the Fermi level from 0.59 to 0.43 per eV per atom. So large a change may come from a sharp peak, and is then unreliable."]}, "run_times": {"this_property": ["Our DFT code, r²SCAN single point with density of states (9 atoms, 6×6×6 k-mesh, 10×10×10 k-mesh for the density of states): 72 s on 4 vCPUs (Intel Xeon)."]}}